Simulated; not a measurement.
{"formula": "HfAuIn", "space_group": "F-43m", "property": "band gap", "method": {"name": "HSE06, without phonons or spin–orbit coupling, but for the values that name the coupling", "program": "dft"}, "notes": ["The change that spin–orbit coupling makes to the gap is from HSE06 made self-consistent with it.", "In our tests on 16 gaps under 4 eV, HSE06 with the coupling was 0.2 eV narrower than measured on average, and it can be 1 eV narrower in an ionic crystal."], "values": {"band_gap_eV": 0.59, "gap_type": "indirect", "valence_top_at": "Γ", "conduction_bottom_at": "X", "least_direct_gap_eV": 1.18, "least_direct_gap_at": "X", "band_gap_with_spin_orbit_eV": 0.51, "least_direct_gap_with_spin_orbit_eV": 1.29}, "structure": {"cell": {"a": 6.43}, "sites": [["Hf", "4a", 0, 0, 0], ["Au", "4c", 0.25, 0.25, 0.25], ["In", "4b", 0.5, 0.5, 0.5]], "relaxed_in": "r²SCAN", "starting_structure": "a calculated one from the Alexandria database"}, "ground_state": {"method": "r²SCAN", "program": "dft", "energy_above_hull_meV_per_atom": 0, "band_gap_eV": 0.51, "band_gap_with_spin_orbit_eV": 0.42, "magnetic_order": "none"}, "notes_on_the_results": {"on_the_method": {"known_error": "In our tests on 27 semiconductors to which it gave under 1 eV, HSE06 missed the measured gap by 0.2 eV on average."}}, "run_times": {"this_property": ["HSE06 single point with band energies, 2 runs (3 atoms, bands at 1 k-point): 9 s (4×4×4 k-mesh) and 16 s (6×6×6 k-mesh) on 16 vCPUs (AMD EPYC).", "HSE06+SOC single point with band energies (3 atoms, 4×4×4 k-mesh, bands at 1 k-point): 45 s on 16 vCPUs (AMD EPYC).", "Together these used 19 vCPU-minutes."]}}